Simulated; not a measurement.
{"formula": "Ba3Ce2O6", "space_group": "C2/m", "property": "effective masses", "method": {"name": "r²SCAN+U without spin–orbit coupling or phonons, as the bare bands' conductivity masses, averaged over each edge's carriers at 300 K", "program": "The DFT code and BoltzTraP2 26.3.1"}, "notes": ["A carrier's mass is the harmonic mean over directions.", "The distance to the next band is the least at one k-point, among the states within 0.1 eV of the edge.", "The moments are held in their order, which a real crystal may have lost at 300 K. Another order, even of nearly the same energy, can halve or double a heavy mass.", "These masses can depend strongly on the U, and with the same U two codes differed by a quarter in one of our tests. Real carriers in such a crystal may hop as small polarons, which are left out.", "The remaining notes are on the crystal's structure and ground state.", "An order of f orbitals can distort a crystal far more here than it really does.", "In our tests on UO₂, CeO₂ and CeF₃, the gap in r²SCAN+U was about 1 to 3 eV too narrow (against the measured gaps in Chen and Kaltsoyannis, J. Phys. Chem. C 126, 11426, 2022; Lukens et al., Chemical Science, 2023; and Itoh et al., Journal of Luminescence, 2009).", "r²SCAN+U can choose the wrong magnetic order, or give one to a crystal that really has none."], "caution": "Some of these results are doubtful; see the notes after them.", "structure": {"cell": {"a": 22.085, "b": 4.558, "c": 4.523, "beta": 101.16}, "sites": [["Ba", "2a", 0, 0, 0], ["Ba", "4i", 0.1834, 0, 0.1351], ["Ce", "4i", 0.3996, 0, 0.4077], ["O", "4i", 0.0857, 0, 0.5849], ["O", "4i", 0.2981, 0, 0.2272], ["O", "4i", 0.4197, 0, 0.9249]], "relaxed_in": "r²SCAN+U (U = 1 eV on Ce)", "starting_structure": "a calculated one from the Alexandria database"}, "values": {"electron_mass_mₑ": 2.0, "electron_masses_by_direction_mₑ": {"at 3° from c": 1.5, "along b": 1.5, "at 3° from the normal to the bc plane": 7.5}, "electron_density_of_states_mass_mₑ": 2.7, "effective_density_of_conduction_states_at_300_K_per_cm3": 1.1e+20, "distance_to_the_next_conduction_band_of_its_spin_eV": 0.24, "hole_mass_mₑ": 11, "hole_masses_by_direction_mₑ": {"along b": 7.6, "along c": 8.2, "normal to the bc plane": 35}, "hole_density_of_states_mass_mₑ": 6.6, "effective_density_of_valence_states_at_300_K_per_cm3": 4.2e+20, "distance_to_the_next_valence_band_of_its_spin_eV": 0.02}, "ground_state": {"method": "r²SCAN+U", "program": "dft", "energy_above_hull_meV_per_atom": 99, "magnetic_order": "antiferromagnetic", "kind_of_order_is_decided_in_this_method": false}, "notes_on_the_results": {"notes": ["The conduction band may be cerium's 4f, which r²SCAN misplaces.", "The magnetic cell is twice as large as the crystal's primitive cell. That folds the bands, so the next band can be the same one, brought from another wavevector.", "The remaining notes are on the crystal's structure and ground state.", "The crystal's relaxation began in space group I4/mmm with 11 atoms in the primitive cell, and didn't keep that symmetry.", "The magnetic order is undecided, since the states that were compared may fill their orbitals differently."], "on_the_method": {"known_error": "We have no test on magnets or on bands as narrow as its holes', whose masses depend strongly on the functional and the U, and whose real carriers often hop as small polarons."}}, "run_times": {"this_property": ["r²SCAN+U single point with band energies, 5 runs (22 atoms, 96 k-points, spin-polarised): from 56 s (bands at 40 k-points) to 9.8 min (bands at 264 k-points) on 16 vCPUs, summing to 26 min.", "BoltzTraP2, band interpolation and Boltzmann transport (22 atoms, 10 bands, 544 irreducible k-points): 4 s on 4 vCPUs (AMD EPYC).", "Together these used 6.8 vCPU-hours."]}}